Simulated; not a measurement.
{"series": "Ions by the loss of X from Sn(OH)X, in the gas", "what_changes": "the ligand X", "about": "These values are gathered from the members' own records, and the series may have further members that aren't given here. A pair of members is compared in the methods that have both. The methods disagree on it if two put it in opposite orders, each by more than any stated margin, and it's otherwise too close to tell if one is within that margin. Signs are counted likewise. A percentage is null where the mean size is within the margin. Agreement between methods doesn't show that they're right.", "quantities": [{"quantity": "the threshold at 0 K of dissociative attachment, with the electron on what is lost, in eV", "methods_and_checks": ["A threshold is the least energy that an electron has to bring for the parts at rest, with no barrier or resonance calculated, and a negative one means that the step gives out energy. Single points in PySCF, in a triple-zeta basis with diffuse functions (quadruple zeta for CCSD(T)), on ωB97X-D3(BJ) structures, with a shared spin–orbit shift and, unless the value is vertical, zero-point energy. A member may never have been made. Each ion has the lowest form that any start reached. Other isomers weren't searched for, and may lie lower. Thresholds of attachment aren't checked against measurements."], "members": [{"member": "e⁻ + SnCp(OH) → Sn(OH) + Cp⁻ (X = Cp)", "ωB97M-V": 0.86, "PBE0-D3(BJ)": 0.93, "r²SCAN-D4": 0.92, "B2GP-PLYP-D3(BJ)": 0.98, "CCSD(T)": 0.94}, {"member": "e⁻ + SnMe(OH) → Sn(OH) + CH3⁻ (X = Me)", "ωB97M-V": 2.41, "PBE0-D3(BJ)": 2.48, "r²SCAN-D4": 2.4, "B2GP-PLYP-D3(BJ)": 2.46, "CCSD(T)": 2.42}, {"member": "e⁻ + SnF(OH) → Sn(OH) + F⁻ (X = F)", "ωB97M-V": 1.98, "PBE0-D3(BJ)": 1.97, "r²SCAN-D4": 2.05, "B2GP-PLYP-D3(BJ)": 1.94, "CCSD(T)": 2.0}, {"member": "e⁻ + SnCl(OH) → Sn(OH) + Cl⁻ (X = Cl)", "ωB97M-V": 0.57, "PBE0-D3(BJ)": 0.62, "r²SCAN-D4": 0.62, "B2GP-PLYP-D3(BJ)": 0.62, "CCSD(T)": 0.6}, {"member": "e⁻ + Sn(hmds)(OH) → Sn(OH) + hmds⁻ (X = hmds, bis(trimethylsilyl)amido)", "ωB97M-V": 0.92, "PBE0-D3(BJ)": 0.98, "r²SCAN-D4": 0.88, "B2GP-PLYP-D3(BJ)": 1.09}, {"member": "e⁻ + Sn(OH)2 → Sn(OH) + OH⁻ (X = OH, hydroxo)", "ωB97M-V": 2.38, "PBE0-D3(BJ)": 2.4, "r²SCAN-D4": 2.43, "B2GP-PLYP-D3(BJ)": 2.36, "CCSD(T)": 2.37}, {"member": "e⁻ + Sn(OH)(OiPr) → Sn(OH) + OiPr⁻ (X = OiPr, isopropoxo)", "ωB97M-V": 1.84, "PBE0-D3(BJ)": 1.81, "r²SCAN-D4": 1.8, "B2GP-PLYP-D3(BJ)": 1.9, "CCSD(T)": 1.89}, {"member": "e⁻ + Sn(OH)(acac) → Sn(OH) + acac⁻ (X = acac, acetylacetonato)", "ωB97M-V": 1.2, "PBE0-D3(BJ)": 1.15, "r²SCAN-D4": 1.18, "B2GP-PLYP-D3(BJ)": 1.25}, {"member": "e⁻ + Sn(OH)(Me-amd) → Sn(OH) + Me-amd⁻ (X = Me-amd, N,N'-dimethylacetamidinato)", "ωB97M-V": 1.8, "PBE0-D3(BJ)": 1.83, "r²SCAN-D4": 1.78, "B2GP-PLYP-D3(BJ)": 1.89, "CCSD(T)": 1.84}, {"member": "e⁻ + Sn(OH)(iPr-amd) → Sn(OH) + iPr-amd⁻ (X = iPr-amd, N,N'-diisopropylacetamidinato)", "ωB97M-V": 1.68, "PBE0-D3(BJ)": 1.72, "r²SCAN-D4": 1.66, "B2GP-PLYP-D3(BJ)": 1.79}, {"member": "e⁻ + Sn(OH)(dmap) → Sn(OH) + dmap⁻ (X = dmap, 1-dimethylamino-2-propoxo)", "ωB97M-V": 2.38, "PBE0-D3(BJ)": 2.32, "r²SCAN-D4": 2.3, "B2GP-PLYP-D3(BJ)": 2.49}, {"member": "e⁻ + Sn(OH)(dmamp) → Sn(OH) + dmamp⁻ (X = dmamp, 1-dimethylamino-2-methyl-2-propoxo)", "ωB97M-V": 2.28, "PBE0-D3(BJ)": 2.22, "r²SCAN-D4": 2.2, "B2GP-PLYP-D3(BJ)": 2.39}], "agreement": {"margin": 0.05, "all methods": {"on_each_member's_sign": {"agree": 12, "disagree": 0}, "on_each_pair's_order": {"agree": 58, "disagree": 1, "too_close_to_tell": 7}}, "PBE0-D3(BJ) against ωB97M-V": {"on_each_member's_sign": {"agree": 12, "disagree": 0}, "on_each_pair's_order": {"agree": 61, "disagree": 0, "too_close_to_tell": 5}, "mean_difference": 0.0108, "mean_absolute_difference_as_percent_of_the_mean_size": 2.7, "mean_absolute_difference_in_changes_between_members_as_percent_of_their_mean_size": 7.8}, "r²SCAN-D4 against ωB97M-V": {"on_each_member's_sign": {"agree": 12, "disagree": 0}, "on_each_pair's_order": {"agree": 61, "disagree": 0, "too_close_to_tell": 5}, "mean_difference": -0.00667, "mean_absolute_difference_as_percent_of_the_mean_size": 2.7, "mean_absolute_difference_in_changes_between_members_as_percent_of_their_mean_size": 8.0}, "B2GP-PLYP-D3(BJ) against ωB97M-V": {"on_each_member's_sign": {"agree": 12, "disagree": 0}, "on_each_pair's_order": {"agree": 59, "disagree": 0, "too_close_to_tell": 7}, "mean_difference": 0.0717, "mean_absolute_difference_as_percent_of_the_mean_size": 4.8, "mean_absolute_difference_in_changes_between_members_as_percent_of_their_mean_size": 8.9}, "CCSD(T) against ωB97M-V": {"on_each_member's_sign": {"agree": 7, "disagree": 0}, "on_each_pair's_order": {"agree": 19, "disagree": 0, "too_close_to_tell": 2}, "mean_difference": 0.0314, "mean_absolute_difference_as_percent_of_the_mean_size": 2.0, "mean_absolute_difference_in_changes_between_members_as_percent_of_their_mean_size": 4.2}}}, {"quantity": "the threshold at 0 K of dissociative ionisation, in eV", "methods_and_checks": ["A threshold is the least energy that an electron has to bring for the parts at rest, with no barrier or resonance calculated, and a negative one means that the step gives out energy. Single points in PySCF, in a triple-zeta basis with diffuse functions (quadruple zeta for CCSD(T)), on ωB97X-D3(BJ) structures, with a shared spin–orbit shift and, unless the value is vertical, zero-point energy. A member may never have been made. Each ion has the lowest form that any start reached. Other isomers weren't searched for, and may lie lower. The check that follows covers only the members that are marked as within it. On 16 measured thresholds of dissociative ionisation (of halomethanes, three hydrides and three carbonyls), ωB97M-V is off by a mean of 0.25 eV (2.1%), which passes the limit of 3% that was set beforehand, as do its trends."], "members": [{"member": "e⁻ + SnCp(OH) → Sn(OH)⁺ + Cp + 2 e⁻ (X = Cp)", "ωB97M-V": 9.32, "PBE0-D3(BJ)": 9.41, "r²SCAN-D4": 9.4, "B2GP-PLYP-D3(BJ)": 9.48, "CCSD(T)": 9.46}, {"member": "e⁻ + SnMe(OH) → Sn(OH)⁺ + CH3 + 2 e⁻ (X = Me)", "ωB97M-V": 9.15, "PBE0-D3(BJ)": 9.15, "r²SCAN-D4": 9.07, "B2GP-PLYP-D3(BJ)": 9.08, "CCSD(T)": 9.19}, {"member": "e⁻ + SnF(OH) → Sn(OH)⁺ + F + 2 e⁻ (X = F)", "ωB97M-V": 12.0, "PBE0-D3(BJ)": 11.93, "r²SCAN-D4": 12.13, "B2GP-PLYP-D3(BJ)": 11.96, "CCSD(T)": 12.06}, {"member": "e⁻ + SnCl(OH) → Sn(OH)⁺ + Cl + 2 e⁻ (X = Cl)", "ωB97M-V": 10.83, "PBE0-D3(BJ)": 10.88, "r²SCAN-D4": 10.99, "B2GP-PLYP-D3(BJ)": 10.79, "CCSD(T)": 10.84}, {"member": "e⁻ + Sn(hmds)(OH) → Sn(OH)⁺ + hmds + 2 e⁻ (X = hmds, bis(trimethylsilyl)amido)", "ωB97M-V": 10.2, "PBE0-D3(BJ)": 10.16, "r²SCAN-D4": 10.12, "B2GP-PLYP-D3(BJ)": 10.37}, {"member": "e⁻ + Sn(OH)2 → Sn(OH)⁺ + OH + 2 e⁻ (X = OH, hydroxo)", "ωB97M-V": 10.76, "PBE0-D3(BJ)": 10.72, "r²SCAN-D4": 10.84, "B2GP-PLYP-D3(BJ)": 10.76, "CCSD(T)": 10.86}, {"member": "e⁻ + Sn(OH)(OiPr) → Sn(OH)⁺ + OiPr + 2 e⁻ (X = OiPr, isopropoxo)", "ωB97M-V": 10.24, "PBE0-D3(BJ)": 10.19, "r²SCAN-D4": 10.26, "B2GP-PLYP-D3(BJ)": 10.34, "CCSD(T)": 10.43}, {"member": "e⁻ + Sn(OH)(acac) → Sn(OH)⁺ + acac + 2 e⁻ (X = acac, acetylacetonato)", "ωB97M-V": 10.6, "PBE0-D3(BJ)": 10.58, "r²SCAN-D4": 10.68, "B2GP-PLYP-D3(BJ)": 10.72}, {"member": "e⁻ + Sn(OH)(Me-amd) → Sn(OH)⁺ + Me-amd + 2 e⁻ (X = Me-amd, N,N'-dimethylacetamidinato)", "ωB97M-V": 10.16, "PBE0-D3(BJ)": 10.15, "r²SCAN-D4": 10.15, "B2GP-PLYP-D3(BJ)": 10.32, "CCSD(T)": 10.3}, {"member": "e⁻ + Sn(OH)(iPr-amd) → Sn(OH)⁺ + iPr-amd + 2 e⁻ (X = iPr-amd, N,N'-diisopropylacetamidinato)", "ωB97M-V": 10.26, "PBE0-D3(BJ)": 10.25, "r²SCAN-D4": 10.24, "B2GP-PLYP-D3(BJ)": 10.44}, {"member": "e⁻ + Sn(OH)(dmap) → Sn(OH)⁺ + dmap + 2 e⁻ (X = dmap, 1-dimethylamino-2-propoxo)", "ωB97M-V": 10.86, "PBE0-D3(BJ)": 10.69, "r²SCAN-D4": 10.66, "B2GP-PLYP-D3(BJ)": 11.04}, {"member": "e⁻ + Sn(OH)(dmamp) → Sn(OH)⁺ + dmamp + 2 e⁻ (X = dmamp, 1-dimethylamino-2-methyl-2-propoxo)", "ωB97M-V": 10.89, "PBE0-D3(BJ)": 10.7, "r²SCAN-D4": 10.67, "B2GP-PLYP-D3(BJ)": 11.08}], "agreement": {"margin": 0.05, "all methods": {"on_each_member's_sign": {"agree": 12, "disagree": 0}, "on_each_pair's_order": {"agree": 53, "disagree": 4, "too_close_to_tell": 9}}, "PBE0-D3(BJ) against ωB97M-V": {"on_each_member's_sign": {"agree": 12, "disagree": 0}, "on_each_pair's_order": {"agree": 57, "disagree": 1, "too_close_to_tell": 8}, "mean_difference": -0.0383, "mean_absolute_difference_as_percent_of_the_mean_size": 0.6, "mean_absolute_difference_in_changes_between_members_as_percent_of_their_mean_size": 10.6}, "r²SCAN-D4 against ωB97M-V": {"on_each_member's_sign": {"agree": 12, "disagree": 0}, "on_each_pair's_order": {"agree": 56, "disagree": 3, "too_close_to_tell": 7}, "mean_difference": -0.005, "mean_absolute_difference_as_percent_of_the_mean_size": 0.9, "mean_absolute_difference_in_changes_between_members_as_percent_of_their_mean_size": 17.0}, "B2GP-PLYP-D3(BJ) against ωB97M-V": {"on_each_member's_sign": {"agree": 12, "disagree": 0}, "on_each_pair's_order": {"agree": 58, "disagree": 0, "too_close_to_tell": 8}, "mean_difference": 0.0925, "mean_absolute_difference_as_percent_of_the_mean_size": 1.1, "mean_absolute_difference_in_changes_between_members_as_percent_of_their_mean_size": 13.4}, "CCSD(T) against ωB97M-V": {"on_each_member's_sign": {"agree": 7, "disagree": 0}, "on_each_pair's_order": {"agree": 20, "disagree": 0, "too_close_to_tell": 1}, "mean_difference": 0.0971, "mean_absolute_difference_as_percent_of_the_mean_size": 0.9, "mean_absolute_difference_in_changes_between_members_as_percent_of_their_mean_size": 6.7}}}, {"quantity": "the threshold at 0 K of dissociative attachment, with the electron on what remains, in eV", "methods_and_checks": ["A threshold is the least energy that an electron has to bring for the parts at rest, with no barrier or resonance calculated, and a negative one means that the step gives out energy. Single points in PySCF, in a triple-zeta basis with diffuse functions (quadruple zeta for CCSD(T)), on ωB97X-D3(BJ) structures, with a shared spin–orbit shift and, unless the value is vertical, zero-point energy. A member may never have been made. Each ion has the lowest form that any start reached. Other isomers weren't searched for, and may lie lower. Thresholds of attachment aren't checked against measurements."], "members": [{"member": "e⁻ + SnCp(OH) → Sn(OH)⁻ + Cp (X = Cp)", "ωB97M-V": 1.85, "PBE0-D3(BJ)": 1.76, "r²SCAN-D4": 1.64, "B2GP-PLYP-D3(BJ)": 2.03, "CCSD(T)": 1.88}, {"member": "e⁻ + SnMe(OH) → Sn(OH)⁻ + CH3 (X = Me)", "ωB97M-V": 1.67, "PBE0-D3(BJ)": 1.51, "r²SCAN-D4": 1.31, "B2GP-PLYP-D3(BJ)": 1.63, "CCSD(T)": 1.6}, {"member": "e⁻ + SnF(OH) → Sn(OH)⁻ + F (X = F)", "ωB97M-V": 4.52, "PBE0-D3(BJ)": 4.29, "r²SCAN-D4": 4.37, "B2GP-PLYP-D3(BJ)": 4.51, "CCSD(T)": 4.48}, {"member": "e⁻ + SnCl(OH) → Sn(OH)⁻ + Cl (X = Cl)", "ωB97M-V": 3.36, "PBE0-D3(BJ)": 3.24, "r²SCAN-D4": 3.23, "B2GP-PLYP-D3(BJ)": 3.34, "CCSD(T)": 3.26}, {"member": "e⁻ + Sn(hmds)(OH) → Sn(OH)⁻ + hmds (X = hmds, bis(trimethylsilyl)amido)", "ωB97M-V": 2.73, "PBE0-D3(BJ)": 2.52, "r²SCAN-D4": 2.37, "B2GP-PLYP-D3(BJ)": 2.92}, {"member": "e⁻ + Sn(OH)2 → Sn(OH)⁻ + OH (X = OH, hydroxo)", "ωB97M-V": 3.29, "PBE0-D3(BJ)": 3.08, "r²SCAN-D4": 3.08, "B2GP-PLYP-D3(BJ)": 3.31, "CCSD(T)": 3.28}, {"member": "e⁻ + Sn(OH)(OiPr) → Sn(OH)⁻ + OiPr (X = OiPr, isopropoxo)", "ωB97M-V": 2.77, "PBE0-D3(BJ)": 2.54, "r²SCAN-D4": 2.5, "B2GP-PLYP-D3(BJ)": 2.89, "CCSD(T)": 2.85}, {"member": "e⁻ + Sn(OH)(acac) → Sn(OH)⁻ + acac (X = acac, acetylacetonato)", "ωB97M-V": 3.12, "PBE0-D3(BJ)": 2.94, "r²SCAN-D4": 2.93, "B2GP-PLYP-D3(BJ)": 3.27}, {"member": "e⁻ + Sn(OH)(Me-amd) → Sn(OH)⁻ + Me-amd (X = Me-amd, N,N'-dimethylacetamidinato)", "ωB97M-V": 2.69, "PBE0-D3(BJ)": 2.51, "r²SCAN-D4": 2.39, "B2GP-PLYP-D3(BJ)": 2.87, "CCSD(T)": 2.72}, {"member": "e⁻ + Sn(OH)(iPr-amd) → Sn(OH)⁻ + iPr-amd (X = iPr-amd, N,N'-diisopropylacetamidinato)", "ωB97M-V": 2.78, "PBE0-D3(BJ)": 2.6, "r²SCAN-D4": 2.48, "B2GP-PLYP-D3(BJ)": 2.99}, {"member": "e⁻ + Sn(OH)(dmap) → Sn(OH)⁻ + dmap (X = dmap, 1-dimethylamino-2-propoxo)", "ωB97M-V": 3.39, "PBE0-D3(BJ)": 3.04, "r²SCAN-D4": 2.9, "B2GP-PLYP-D3(BJ)": 3.59}, {"member": "e⁻ + Sn(OH)(dmamp) → Sn(OH)⁻ + dmamp (X = dmamp, 1-dimethylamino-2-methyl-2-propoxo)", "ωB97M-V": 3.42, "PBE0-D3(BJ)": 3.06, "r²SCAN-D4": 2.91, "B2GP-PLYP-D3(BJ)": 3.63}], "agreement": {"margin": 0.05, "all methods": {"on_each_member's_sign": {"agree": 12, "disagree": 0}, "on_each_pair's_order": {"agree": 52, "disagree": 4, "too_close_to_tell": 10}}, "PBE0-D3(BJ) against ωB97M-V": {"on_each_member's_sign": {"agree": 12, "disagree": 0}, "on_each_pair's_order": {"agree": 56, "disagree": 1, "too_close_to_tell": 9}, "mean_difference": -0.208, "mean_absolute_difference_as_percent_of_the_mean_size": 7.0, "mean_absolute_difference_in_changes_between_members_as_percent_of_their_mean_size": 10.6}, "r²SCAN-D4 against ωB97M-V": {"on_each_member's_sign": {"agree": 12, "disagree": 0}, "on_each_pair's_order": {"agree": 55, "disagree": 3, "too_close_to_tell": 8}, "mean_difference": -0.29, "mean_absolute_difference_as_percent_of_the_mean_size": 9.8, "mean_absolute_difference_in_changes_between_members_as_percent_of_their_mean_size": 17.1}, "B2GP-PLYP-D3(BJ) against ωB97M-V": {"on_each_member's_sign": {"agree": 12, "disagree": 0}, "on_each_pair's_order": {"agree": 57, "disagree": 0, "too_close_to_tell": 9}, "mean_difference": 0.116, "mean_absolute_difference_as_percent_of_the_mean_size": 4.3, "mean_absolute_difference_in_changes_between_members_as_percent_of_their_mean_size": 13.3}, "CCSD(T) against ωB97M-V": {"on_each_member's_sign": {"agree": 7, "disagree": 0}, "on_each_pair's_order": {"agree": 20, "disagree": 0, "too_close_to_tell": 1}, "mean_difference": -0.0114, "mean_absolute_difference_as_percent_of_the_mean_size": 1.8, "mean_absolute_difference_in_changes_between_members_as_percent_of_their_mean_size": 6.7}}}]}